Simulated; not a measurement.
{"formula": "Sr2CaO3", "space_group": "P-3m1", "property": "point defect", "of": {"defect": "Li on Sr's site"}, "method": {"name": "r²SCAN supercell at one k-point, searched from several starting structures in PBEsol, corrected for its size, and set against HSE06's band edges", "program": "VASP 6.6.1, with our DFT code for the band edges and the permittivity, and pydefect 0.10.1 for the correction", "known_error": "Twenty-four acceptors' levels were 0.26 eV from measured ones on average, and mostly too deep; formation energies were 0.5 eV off for Schottky and Frenkel pairs, nearly all in halides, and a like calculation of neutral oxygen vacancies was 0.8 eV off."}, "notes": ["Charges from +3 to −1 were calculated, in a supercell of 54 atoms whose images lie 10.7 Å apart. There, at one mean-value k-point, away from Γ, VASP relaxed 15 defect structures with PBEsol, and then, with r²SCAN, the best at each charge that the defect held. A relaxation stops, often at its first step in the second functional, once it is predicted to gain under 4 meV more in the first or 8 meV in the second, and that gain is counted. One that runs out of steps may have up to 50 meV left. The size correction (after Kumagai and Oba) uses a static permittivity of 16.2 to 16.4 by axis.", "Only the nearest neighbours are listed, so longer bonds may be left out.", "The remaining notes are on the crystal's structure and ground state.", "The gap in r²SCAN is typically 20 to 30% too narrow, by our tests."], "caution": "Some of these results are doubtful; see the notes after them.", "values": {"stable_charges": null, "transition_levels": null, "formation_energy_with_fermi_level_at_valence_band_top_eV": null, "formation_energy_with_fermi_level_in_mid_gap_eV": null}, "structure": {"cell": {"a": 3.561, "c": 8.746}, "sites": [["Sr", "2d", "1/3", "2/3", 0.327], ["Ca", "1a", 0, 0, 0], ["O", "1b", 0, 0, 0.5], ["O", "2d", "1/3", "2/3", 0.8459]], "relaxed_in": "r²SCAN", "starting_structure": "a calculated one from the Open Quantum Materials Database"}, "ground_state": {"method": "r²SCAN", "program": "our DFT code", "energy_above_hull_meV_per_atom": 25, "magnetic_order": "none"}, "notes_on_the_results": {"notes": ["The band edges are HSE06's, by our DFT code, 4.9 eV apart. Aligned by the mean electrostatic potential, HSE06's valence-band top lies 0.74 eV below r²SCAN's, and its conduction-band bottom 0.32 eV above r²SCAN's, whose gap is 3.81 eV with the supercell's settings. Unless it is said below, a deep level stays put while those edges move, so its depth changes by that edge's shift.", "The defect's levels aren't settled, since at a charge of +2 a run didn't finish or didn't settle.", "The study goes on without counting those runs of the defect, so none of the numbers below is settled. That leaves no calculated state at a charge of +2, though one there may be stable. It may lie far lower, so any formation energy below may be far too high, and any charge beyond those that were calculated is a guess. As the Fermi level rises through the gap, the defect's charge goes from 0 to −1. (0/−1) lies 0.95 eV above the valence-band top and 3.92 eV below the conduction-band bottom: its hole traps itself on a single O (one with 5 Sr neighbours). That comes from the closed shell's own orbital, counted from the band edge, which avoids the self-interaction that spreads such a carrier. This level moves with that edge, so HSE06's shift is no part of its depth. A missing state could only deepen the acceptor level.", "At a charge of −1, it has 3 O at 2.15 to 2.19 Å, where Sr had 6 O at 2.55 Å (of which 3 O are now 3.13 Å away), and lies 0.6 Å off the site. At a charge of 0 the defect has the trapped hole. 76% of its orbital is on one O. The O's 5 bonds to Sr, of 2.42 to 2.51 Å, lengthen by between 0.05 and 0.10 Å.", "Formation energy, not settled: 0.18 eV with the Fermi level in mid-gap (1.66 eV at the valence-band top and −2.26 eV at the conduction-band bottom), under the conditions of growth that favour the defect most, with chemical potentials, counted from the elements at 0 K, of −2.42 eV for Li and −4.85 eV for Sr, in equilibrium with O₂ gas at 1000 K and 1 bar, solid SrO from the Materials Project and solid Li₂O from the Materials Project. Where the energy is below zero, the defect would form until it had moved the Fermi level. These energies put the crystal 25 meV per atom above its competing phases of other formulas, which is within the functional's error, so it is taken as level with them, which narrows the chemical potentials' range or fixes them.", "At a charge of 0 the defect can capture an electron from the conduction-band bottom, which frees 3.92 eV. Its luminescence isn't settled, since its levels aren't, so these numbers are only for information. The atoms then move, by 2.1 amu^½ Å in mass-weighted distance, and give 0.88 eV to phonons, so the emission peaks at 3.04 eV. Of that relaxation, 0.45 eV is the correction for the cell's size, mostly for the ions' polarisation beyond it. The motion and its forces are only those within the cell. By the forces that set off that motion, the phonons' mean energy is 41 meV, and so the Huang–Rhys factor is 21. That makes the band 0.45 eV wide at half its height in the cold, and 0.55 eV at 300 K. The two states' parabolas cross 2.6 eV up, which is the classical barrier to capture without light. Any error in HSE06's gap passes into these energies.", "At a charge of +2 at least one starting structure didn't settle, or rearranged the whole cell, and is left out."]}, "run_times": {"this_property": ["Our DFT code, r²SCAN single point (6 atoms, 144 k-points): 5 s on 4 vCPUs (AMD EPYC).", "Our DFT code, HSE06 single point with band energies (6 atoms, 81 k-points, bands at 1 k-point): 13 s on 16 vCPUs (AMD EPYC).", "Our DFT code, r²SCAN single point with band energies (6 atoms, 243 k-points, bands at 4 k-points): 5 s on 4 vCPUs (AMD EPYC).", "Our DFT code, r²SCAN DFPT Γ-point phonons, permittivity and Born charges with their ground state (6 atoms, 144 k-points, further k-points of its own for the field's response): 26 s on 4 vCPUs (AMD EPYC).", "pydefect, finite-size charge corrections, 19 runs: 2 to 3 s each on 4 vCPUs (AMD EPYC), summing to 40 s.", "Its runs, timed or not, include those on the perfect crystal, and any on an element, but not those behind its hull of competing phases."]}}